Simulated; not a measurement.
{"material": "Al₀.₈₇₅Ga₀.₁₂₅P₀.₇₅Sb₀.₂₅/Ge on GaAs(110)", "family": "junctions between semiconductors of different families", "design": {"substrate": "GaAs", "face": "110", "first": "Al0.875Ga0.125P0.75Sb0.25", "second": "Ge"}, "junction": "Al₀.₈₇₅Ga₀.₁₂₅P₀.₇₅Sb₀.₂₅/Ge on GaAs(110)", "substrate": "GaAs", "face": "110", "method": "VASP. Each layer is strained to the substrate's lattice and relaxed in r²SCAN+rVV10. Its band edges are HSE06's, plus the shift that spin–orbit coupling gives the valence edge in r²SCAN. A superlattice of the two, relaxed in r²SCAN, lines them up. An alloy's conduction edge is the centre of its lowest unfolded valley. Its valence edge comes from the centre of its cell's three top levels, split again by the standard three-band formula, with its parents' calculated splitting under this strain and the cell's own strength of spin–orbit coupling.", "check_against_measurements": {"summary": "Against 14 measured junctions between families, the barrier for holes missed by 0.38 eV on average and by up to 0.75. Ten have germanium or its tin alloy as one side, six of them from one laboratory, and all ten steps came out too large in size. Only two join a III–V to a II–VI, and both came out about 0.2 eV too small. The other two, with silicon and copper chloride, came out 0.6 eV too small, and silicon-rich layers were left out of these rules after that was seen. Ten were measured on (001), where the offset depends on the interface's make-up, and all were calculated on (110). Barriers for electrons missed by 0.34 on average, their changes were no better than predicting none, and the gaps weren't scored.", "properties": {"barrier for holes": {"bar": "missed, with values 0.38 eV off on average against a bar of 0.34, though its error in a change is 0.17 where predicting no change has 0.49", "least_change_taken_as_resolved": "0.65 eV"}}, "failed": {"barrier for electrons": "an error in a change of 0.34 eV, against a bar of 0.17 and 0.33 for predicting no change"}}, "limits": "The atoms are at rest and the interfaces abrupt. Each layer is taken as coherent and uniform, whether or not it could be grown so. This method's gaps are mostly too small, by up to about 0.3 eV in cubic III–V compounds, 0.5 in cubic II–VI ones and 0.9 in ZnO, so it can close a narrow gap that is really open. Real interfaces between families mix and dope each other, which is left out. Against the centre of the top levels in cells of 256 atoms, in r²SCAN without spin–orbit coupling, an alloy's valence edge was mostly within 0.04 eV, but up to 0.12 too low in alloys of very unlike anions, whose highest, partly localised level lay up to 0.18 above it. The small cell also mixes the valleys, so the conduction edge can lie 0.3 eV above the cell's lowest level, and is then uncertain by about 0.1.", "definition": "A barrier is the step in energy that a carrier meets in passing from the first layer into the second, as the mean of the superlattice's two interfaces. For electrons it is the second layer's conduction edge less the first's, and for holes the first layer's valence edge less the second's.", "barriers_eV": {"HSE06": {"electrons": 0.138, "holes": -0.984}, "HSE06 with spin–orbit coupling": {"electrons": 0.138, "holes": -0.983}}, "alignment_as_calculated": "of type II, with electrons in the first layer and holes in the second, whose edges lie 0.57 eV apart (within the method's error of touching), though its smaller barrier is near enough to zero for the method's error to change the type", "first_layer": {"material": "Al0.875Ga0.125P0.75Sb0.25", "cell": "one special quasirandom structure of 32 atoms", "unstrained_a_by_Vegards_law_A": 5.634, "mean_strain_in_plane_percent": 0.3, "strain_along_growth_axis_percent": -0.23, "mean_tensile_stress_in_plane_GPa": 0.8, "mean_bond_lengths_A": {"Al–P": 2.396, "Al–Sb": 2.601, "Ga–P": 2.394, "Ga–Sb": 2.596}, "band_gap_eV": {"HSE06": 1.653, "HSE06 with spin–orbit coupling": 1.556}, "HSE06_valleys_above_conduction_edge_eV": {"X": [0.08, 0.02, 0.0], "Δ": [0.18, 0.15, 0.12], "L": [0.84, 0.89, 0.91, 0.9], "Γ": [1.17]}, "splitting_of_top_two_valence_bands_from_its_parents_under_this_strain_eV": 0.024, "small_cells_own_highest_level_above_the_valence_edge_eV": 0.226, "structure_before_relaxing": {"cell_A": [[7.992, 0.0, 0.0], [0.0, 11.302, 0.0], [0.0, 0.0, 7.953]], "symbols": ["Al", "P", "Al", "P", "Al", "Sb", "Al", "Sb", "Al", "P", "Al", "P", "Al", "Sb", "Al", "P", "Al", "P", "Al", "P", "Ga", "Sb", "Al", "P", "Al", "P", "Al", "P", "Al", "P", "Ga", "P"], "positions_A": [[0.0, 0.0, 0.994], [0.0, 1.413, 2.982], [1.998, 2.826, 2.982], [1.998, 4.238, 0.994], [0.0, 0.0, 4.971], [0.0, 1.413, 6.959], [1.998, 2.826, 6.959], [1.998, 4.238, 4.971], [0.0, 5.651, 0.994], [0.0, 7.064, 2.982], [1.998, 8.476, 2.982], [1.998, 9.889, 0.994], [0.0, 5.651, 4.971], [0.0, 7.064, 6.959], [1.998, 8.476, 6.959], [1.998, 9.889, 4.971], [3.996, 0.0, 0.994], [3.996, 1.413, 2.982], [5.994, 2.826, 2.982], [5.994, 4.238, 0.994], [3.996, 0.0, 4.971], [3.996, 1.413, 6.959], [5.994, 2.826, 6.959], [5.994, 4.238, 4.971], [3.996, 5.651, 0.994], [3.996, 7.064, 2.982], [5.994, 8.476, 2.982], [5.994, 9.889, 0.994], [3.996, 5.651, 4.971], [3.996, 7.064, 6.959], [5.994, 8.476, 6.959], [5.994, 9.889, 4.971]]}, "structure_after_relaxing": {"cell_A": [[7.992, 0.0, 0.0], [0.0, 11.302, 0.0], [0.0, 0.0, 7.95]], "symbols": ["Al", "P", "Al", "P", "Al", "Sb", "Al", "Sb", "Al", "P", "Al", "P", "Al", "Sb", "Al", "P", "Al", "P", "Al", "P", "Ga", "Sb", "Al", "P", "Al", "P", "Al", "P", "Al", "P", "Ga", "P"], "positions_A": [[-0.021, -0.152, 1.124], [-0.027, 1.364, 2.953], [2.015, 2.655, 2.865], [2.026, 4.293, 1.116], [0.002, -0.124, 4.823], [-0.033, 1.373, 6.967], [1.991, 2.96, 7.138], [2.017, 4.272, 4.912], [-0.008, 5.575, 1.155], [-0.024, 7.122, 2.942], [2.011, 8.419, 2.979], [2.019, 9.843, 1.056], [-0.154, 5.682, 4.784], [-0.006, 7.09, 6.965], [2.143, 8.586, 6.948], [2.026, 9.849, 4.898], [4.016, -0.134, 1.146], [4.02, 1.367, 2.947], [5.966, 2.779, 2.962], [5.969, 4.279, 1.065], [3.997, -0.08, 4.818], [4.026, 1.379, 6.975], [5.996, 3.079, 6.946], [5.948, 4.277, 4.876], [4.011, 5.697, 1.032], [4.018, 7.108, 2.96], [5.981, 8.447, 2.965], [5.973, 9.847, 1.063], [4.122, 5.811, 4.946], [4.026, 7.11, 6.981], [5.886, 8.602, 6.977], [5.97, 9.853, 4.907]]}}, "second_layer": {"material": "Ge", "cell": "four atoms", "unstrained_a_by_Vegards_law_A": 5.65, "mean_strain_in_plane_percent": 0.02, "strain_along_growth_axis_percent": 0.04, "mean_tensile_stress_in_plane_GPa": -0.0, "mean_bond_lengths_A": {"Ge–Ge": 2.447}, "band_gap_eV": {"HSE06": 0.806, "HSE06 with spin–orbit coupling": 0.711}, "HSE06_valleys_above_conduction_edge_eV": {"L": [0.0, 0.0, -0.0, -0.0], "Γ": [0.08], "Δ": [0.24, 0.24, 0.24], "X": [0.44, 0.44, 0.44]}, "r2SCAN_splitting_of_top_two_valence_bands_eV": 0.002, "structure_before_relaxing": {"cell_A": [[3.996, 0.0, 0.0], [0.0, 5.651, 0.0], [0.0, 0.0, 3.995]], "symbols": ["Ge", "Ge", "Ge", "Ge"], "positions_A": [[0.0, 0.0, 0.999], [0.0, 1.413, 2.996], [1.998, 2.826, 2.996], [1.998, 4.238, 0.999]]}, "structure_after_relaxing": {"cell_A": [[3.996, 0.0, 0.0], [0.0, 5.651, 0.0], [0.0, 0.0, 3.997]], "symbols": ["Ge", "Ge", "Ge", "Ge"], "positions_A": [[0.0, 0.0, 0.999], [-0.0, 1.413, 2.998], [1.998, 2.826, 2.998], [1.998, 4.238, 0.999]]}}, "superlattice_before_relaxing": {"cell_A": [[7.992, 0.0, 0.0], [0.0, 11.302, 0.0], [0.0, 0.0, 31.886]], "symbols": ["Al", "P", "Al", "P", "Al", "Sb", "Al", "Sb", "Al", "P", "Al", "P", "Al", "Sb", "Al", "P", "Al", "P", "Al", "P", "Ga", "Sb", "Al", "P", "Al", "P", "Al", "P", "Al", "P", "Ga", "P", "Al", "P", "Al", "P", "Al", "Sb", "Al", "Sb", "Al", "P", "Al", "P", "Al", "Sb", "Al", "P", "Al", "P", "Al", "P", "Ga", "Sb", "Al", "P", "Al", "P", "Al", "P", "Al", "P", "Ga", "P", "Ge", "Ge", "Ge", "Ge", "Ge", "Ge", "Ge", "Ge", "Ge", "Ge", "Ge", "Ge", "Ge", "Ge", "Ge", "Ge", "Ge", "Ge", "Ge", "Ge", "Ge", "Ge", "Ge", "Ge", "Ge", "Ge", "Ge", "Ge", "Ge", "Ge", "Ge", "Ge", "Ge", "Ge", "Ge", "Ge", "Ge", "Ge", "Ge", "Ge", "Ge", "Ge", "Ge", "Ge", "Ge", "Ge", "Ge", "Ge", "Ge", "Ge", "Ge", "Ge", "Ge", "Ge", "Ge", "Ge", "Ge", "Ge", "Ge", "Ge", "Ge", "Ge", "Ge", "Ge"], "positions_A": [[7.971, 11.15, 1.124], [7.964, 1.364, 2.953], [2.015, 2.655, 2.865], [2.026, 4.293, 1.116], [0.002, 11.178, 4.823], [7.958, 1.373, 6.967], [1.991, 2.96, 7.138], [2.017, 4.272, 4.912], [7.984, 5.575, 1.155], [7.968, 7.122, 2.942], [2.011, 8.419, 2.979], [2.019, 9.843, 1.056], [7.837, 5.682, 4.784], [7.985, 7.09, 6.965], [2.143, 8.586, 6.948], [2.026, 9.849, 4.898], [4.016, 11.168, 1.146], [4.02, 1.367, 2.947], [5.966, 2.779, 2.962], [5.969, 4.279, 1.065], [3.997, 11.222, 4.818], [4.026, 1.379, 6.975], [5.996, 3.079, 6.946], [5.948, 4.277, 4.876], [4.011, 5.697, 1.032], [4.018, 7.108, 2.96], [5.981, 8.447, 2.965], [5.973, 9.847, 1.063], [4.122, 5.811, 4.946], [4.026, 7.11, 6.981], [5.886, 8.602, 6.977], [5.97, 9.853, 4.907], [7.971, 11.15, 9.074], [7.964, 1.364, 10.903], [2.015, 2.655, 10.815], [2.026, 4.293, 9.066], [0.002, 11.178, 12.772], [7.958, 1.373, 14.916], [1.991, 2.96, 15.087], [2.017, 4.272, 12.862], [7.984, 5.575, 9.104], [7.968, 7.122, 10.892], [2.011, 8.419, 10.929], [2.019, 9.843, 9.005], [7.837, 5.682, 12.734], [7.985, 7.09, 14.915], [2.143, 8.586, 14.898], [2.026, 9.849, 12.847], [4.016, 11.168, 9.095], [4.02, 1.367, 10.897], [5.966, 2.779, 10.911], [5.969, 4.279, 9.015], [3.997, 11.222, 12.767], [4.026, 1.379, 14.924], [5.996, 3.079, 14.896], [5.948, 4.277, 12.825], [4.011, 5.697, 8.982], [4.018, 7.108, 10.91], [5.981, 8.447, 10.914], [5.973, 9.847, 9.013], [4.122, 5.811, 12.896], [4.026, 7.11, 14.931], [5.886, 8.602, 14.927], [5.97, 9.853, 12.856], [0.0, 0.0, 16.898], [0.0, 1.413, 18.897], [1.998, 2.826, 18.897], [1.998, 4.238, 16.898], [0.0, 0.0, 20.895], [0.0, 1.413, 22.893], [1.998, 2.826, 22.893], [1.998, 4.238, 20.895], [0.0, 0.0, 24.892], [0.0, 1.413, 26.89], [1.998, 2.826, 26.89], [1.998, 4.238, 24.892], [0.0, 0.0, 28.889], [0.0, 1.413, 30.887], [1.998, 2.826, 30.887], [1.998, 4.238, 28.889], [0.0, 5.651, 16.898], [0.0, 7.064, 18.897], [1.998, 8.477, 18.897], [1.998, 9.889, 16.898], [0.0, 5.651, 20.895], [0.0, 7.064, 22.893], [1.998, 8.477, 22.893], [1.998, 9.889, 20.895], [0.0, 5.651, 24.892], [0.0, 7.064, 26.89], [1.998, 8.477, 26.89], [1.998, 9.889, 24.892], [0.0, 5.651, 28.889], [0.0, 7.064, 30.887], [1.998, 8.477, 30.887], [1.998, 9.889, 28.889], [3.996, 0.0, 16.898], [3.996, 1.413, 18.897], [5.994, 2.826, 18.897], [5.994, 4.238, 16.898], [3.996, 0.0, 20.895], [3.996, 1.413, 22.893], [5.994, 2.826, 22.893], [5.994, 4.238, 20.895], [3.996, 0.0, 24.892], [3.996, 1.413, 26.89], [5.994, 2.826, 26.89], [5.994, 4.238, 24.892], [3.996, 0.0, 28.889], [3.996, 1.413, 30.887], [5.994, 2.826, 30.887], [5.994, 4.238, 28.889], [3.996, 5.651, 16.898], [3.996, 7.064, 18.897], [5.994, 8.477, 18.897], [5.994, 9.889, 16.898], [3.996, 5.651, 20.895], [3.996, 7.064, 22.893], [5.994, 8.477, 22.893], [5.994, 9.889, 20.895], [3.996, 5.651, 24.892], [3.996, 7.064, 26.89], [5.994, 8.477, 26.89], [5.994, 9.889, 24.892], [3.996, 5.651, 28.889], [3.996, 7.064, 30.887], [5.994, 8.477, 30.887], [5.994, 9.889, 28.889]]}, "superlattice_after_relaxing": {"cell_A": [[7.992, 0.0, 0.0], [0.0, 11.302, 0.0], [0.0, 0.0, 31.886]], "symbols": ["Al", "P", "Al", "P", "Al", "Sb", "Al", "Sb", "Al", "P", "Al", "P", "Al", "Sb", "Al", "P", "Al", "P", "Al", "P", "Ga", "Sb", "Al", "P", "Al", "P", "Al", "P", "Al", "P", "Ga", "P", "Al", "P", "Al", "P", "Al", "Sb", "Al", "Sb", "Al", "P", "Al", "P", "Al", "Sb", "Al", "P", "Al", "P", "Al", "P", "Ga", "Sb", "Al", "P", "Al", "P", "Al", "P", "Al", "P", "Ga", "P", "Ge", "Ge", "Ge", "Ge", "Ge", "Ge", "Ge", "Ge", "Ge", "Ge", "Ge", "Ge", "Ge", "Ge", "Ge", "Ge", "Ge", "Ge", "Ge", "Ge", "Ge", "Ge", "Ge", "Ge", "Ge", "Ge", "Ge", "Ge", "Ge", "Ge", "Ge", "Ge", "Ge", "Ge", "Ge", "Ge", "Ge", "Ge", "Ge", "Ge", "Ge", "Ge", "Ge", "Ge", "Ge", "Ge", "Ge", "Ge", "Ge", "Ge", "Ge", "Ge", "Ge", "Ge", "Ge", "Ge", "Ge", "Ge", "Ge", "Ge", "Ge", "Ge", "Ge", "Ge"], "positions_A": [[7.981, 11.18, 1.016], [7.959, 1.27, 2.937], [2.004, 2.543, 2.805], [1.995, 4.139, 1.027], [0.001, 11.076, 4.783], [7.96, 1.291, 6.913], [1.991, 2.883, 7.052], [2.021, 4.202, 4.822], [7.991, 5.522, 1.034], [7.964, 7.04, 2.868], [2.006, 8.338, 2.943], [1.994, 9.819, 1.054], [7.837, 5.608, 4.718], [7.988, 7.002, 6.91], [2.142, 8.499, 6.898], [2.028, 9.762, 4.856], [4.002, 11.166, 0.994], [4.023, 1.269, 2.888], [5.976, 2.678, 2.957], [5.995, 4.155, 1.071], [3.998, 11.133, 4.76], [4.026, 1.301, 6.914], [5.999, 2.996, 6.889], [5.947, 4.206, 4.837], [3.995, 5.518, 1.083], [4.02, 7.025, 2.943], [5.983, 8.382, 2.903], [5.994, 9.828, 1.008], [4.124, 5.742, 4.924], [4.023, 7.028, 6.95], [5.887, 8.511, 6.921], [5.967, 9.763, 4.856], [7.972, 11.069, 9.02], [7.967, 1.283, 10.85], [2.015, 2.574, 10.74], [2.025, 4.205, 8.988], [-0.001, 11.073, 12.703], [7.956, 1.307, 14.833], [1.989, 2.879, 15.02], [2.018, 4.183, 12.789], [7.985, 5.488, 9.05], [7.971, 7.031, 10.848], [2.012, 8.329, 10.84], [2.019, 9.765, 8.936], [7.838, 5.59, 12.698], [7.973, 7.079, 14.853], [2.161, 8.536, 14.785], [2.025, 9.765, 12.734], [4.015, 11.088, 9.038], [4.019, 1.286, 10.845], [5.969, 2.69, 10.822], [5.97, 4.196, 8.945], [4.002, 11.118, 12.706], [4.031, 1.322, 14.855], [6.001, 3.024, 14.775], [5.951, 4.191, 12.708], [4.01, 5.606, 8.929], [4.017, 7.02, 10.849], [5.982, 8.355, 10.832], [5.975, 9.767, 8.944], [4.126, 5.713, 12.828], [4.04, 7.073, 14.824], [5.869, 8.6, 14.864], [5.973, 9.764, 12.754], [-0.005, -0.055, 17.049], [0.004, 1.523, 18.926], [2.01, 2.951, 18.964], [2.023, 4.346, 16.957], [-0.0, 0.116, 20.939], [-0.001, 1.505, 22.951], [1.999, 2.913, 22.974], [1.993, 4.321, 20.98], [-0.002, 0.086, 24.943], [-0.002, 1.497, 26.939], [1.998, 2.911, 26.96], [1.999, 4.331, 24.964], [-0.003, 0.101, 28.944], [0.005, 1.435, 30.987], [1.996, 2.871, 30.907], [1.996, 4.34, 28.947], [-0.005, 5.686, 17.067], [0.005, 7.166, 18.993], [1.999, 8.574, 18.94], [2.03, 9.887, 16.878], [0.002, 5.737, 20.97], [-0.001, 7.157, 22.955], [1.997, 8.572, 22.944], [1.994, 9.992, 20.94], [-0.0, 5.744, 24.948], [-0.002, 7.154, 26.939], [1.997, 8.566, 26.969], [1.999, 9.975, 24.958], [-0.001, 5.755, 28.933], [0.003, 7.059, 30.989], [1.996, 8.5, 30.952], [1.997, 9.982, 28.978], [4.0, 0.002, 17.106], [3.994, 1.532, 18.99], [5.984, 2.941, 18.901], [5.976, 4.329, 16.865], [3.997, 0.098, 20.967], [3.997, 1.503, 22.963], [5.993, 2.919, 22.951], [5.999, 4.32, 20.934], [3.997, 0.087, 24.951], [3.996, 1.497, 26.942], [5.992, 2.915, 26.967], [5.992, 4.331, 24.957], [3.997, 0.101, 28.942], [3.987, 1.436, 30.981], [5.992, 2.859, 30.949], [5.993, 4.336, 28.975], [4.008, 5.797, 16.89], [3.992, 7.171, 18.928], [5.994, 8.553, 18.971], [5.962, 9.896, 16.942], [3.994, 5.725, 20.916], [3.997, 7.155, 22.918], [5.995, 8.573, 22.95], [5.999, 9.992, 20.95], [3.995, 5.748, 24.932], [3.996, 7.152, 26.939], [5.993, 8.567, 26.965], [5.992, 9.975, 24.96], [3.994, 5.756, 28.948], [3.989, 7.059, 31.019], [5.993, 8.483, 30.935], [5.992, 9.977, 28.973]]}, "run_times": ["r²SCAN+rVV10 relaxation of a strained layer in VASP, 2 runs (4 to 32 atoms): 121 to 1,557 s each on 16 vCPUs (AMD EPYC).", "r²SCAN and HSE06 levels of a strained layer in VASP, 2 runs (4 to 32 atoms): 413 to 770 s each on 16 vCPUs (AMD EPYC).", "r²SCAN levels of a strained layer, without and with spin–orbit coupling, in VASP, 2 runs (4 to 32 atoms): 45 to 509 s each on 16 vCPUs (AMD EPYC).", "r²SCAN relaxation of the superlattice in VASP (128 atoms): 2,057 s on 60 vCPUs (AMD EPYC)."]}